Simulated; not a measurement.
{"formula": "FeGeSe", "space_group": "P2_1/c", "property": "band gap", "method": {"name": "HSE06, without phonons or spin–orbit coupling, but for the values that name the coupling", "program": "dft", "known_error": "In our tests on eight compounds of Cr, Fe, Co or Ni without moments, HSE06's gap was always wider than the measured one, by 0.5 to 2.3 eV, about as much as it lay above plain r²SCAN's."}, "notes": ["If this gap lies between the filled and the empty d levels of Fe, HSE06 may overstate it, since in pyrite it sets such levels over 1 eV farther apart than GW does (Zhang and Jiang, 2021, Front. Chem. 9, 747972).", "HSE06's band edges were sought on its k-mesh, at points where the ground state's bands lie at or near their edges, and where its own levels pointed to a narrower gap. So a place that symmetry doesn't fix is usually taken from those bands, and is only rough.", "Coordinates of k are in the reciprocal axes of the conventional cell."], "structure": {"cell": {"a": 5.797, "b": 6.03, "c": 6.027, "beta": 118.43}, "sites": [["Fe", "4e", 0.2403, 0.005, 0.4981], ["Ge", "4e", 0.3467, 0.6571, 0.6946], ["Se", "4e", 0.1599, 0.1252, 0.8251]], "relaxed_in": "r²SCAN", "starting_structure": "a calculated one from the Alexandria database"}, "values": {"band_gap_eV": 1.36, "gap_type": "indirect", "valence_top_at": "near k = (0.36, 0, 0.17)", "conduction_bottom_at": "near k = (0.42, 0, −0.25)", "least_direct_gap_eV": 1.52, "least_direct_gap_at": "near k = (0.54, 0, −0.27)", "band_gap_with_spin_orbit_eV": 1.35}, "ground_state": {"method": "r²SCAN", "program": "dft", "energy_above_hull_meV_per_atom": 215, "band_gap_eV": 0.52, "magnetic_order": "none"}, "notes_on_the_results": {"notes": ["The gap with spin–orbit coupling is HSE06's, less the 0.01 eV that the coupling takes from the gap in r²SCAN on this structure."]}, "run_times": {"this_property": ["HSE06 single point with band energies, 2 runs (12 atoms, 96 k-points): 54 s (bands at 8 k-points) and 57 s (bands at 1 k-point) on 16 vCPUs (AMD EPYC).", "r²SCAN+SOC single point with band energies (12 atoms, 96 k-points, with a search for the band edges over many further k-points): 25 s on 16 vCPUs (AMD EPYC).", "Together these used 36 vCPU-minutes.", "Of these, the runs added for a study of the band edges with spin–orbit coupling (methods run: r²SCAN+SOC) used 6.7 vCPU-minutes.", "A calculation may also rest on runs that weren't added for it."]}}